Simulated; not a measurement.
{"series": "A molecule breaks one of a surface atom's bonds (the etchant: HF; the proton's relay: NH₃; the surface: amorphous Si₃N₄ with 4.3 NH₂ and 4.3 NH per nm²; the site: 3; the atom's end groups at first: F; the kind of bond: one to the solid; the earlier steps' gas: HF)", "what_changes": "the number of earlier steps on that atom", "about": "These values are gathered from the members' own records, and the series may have further members that aren't given here. A pair of members is compared in the methods that have both. The methods disagree on it if two put it in opposite orders, each by more than any stated margin, and it's otherwise too close to tell if one is within that margin. Signs are counted likewise. A percentage is null where the mean size is within the margin. Agreement between methods doesn't show that they're right.", "quantities": [{"quantity": "the barrier from the lowest earlier minimum on the surface to the saddle, in eV"}, {"quantity": "the largest rise on the whole way from the reactants to the products, any desorption included, in eV"}, {"quantity": "the saddle's energy from the gas, in eV"}, {"quantity": "the adsorption energy, in eV", "methods_and_checks": ["Plane-wave PAW DFT on slabs in VASP 6.6.1, with no zero-point terms. A learned potential proposed the structures, r²SCAN+rVV10 converged them, and any other method is a single point on those. Where 17 saddles from the same search were set against experiments, mostly for small molecules on silicon and metals, r²SCAN+rVV10's energy from the gas was off by 0.38 eV on average (70% of their mean size), and too low in 16. Against seven measured activation energies of eliminations from silanes, halodisilanes and germanes in the gas, r²SCAN+rVV10 with zero-point terms was off by 0.18 eV on average (8%), and missed our mark on the changes between like reactions (0.28 eV off, or about 100% of their mean size). On those molecules ωB97M-V (7%) and CCSD(T) (5%) met our marks. The highest step of one atom's removal didn't predict the measured activation energies of eight whole etches of Si and SiO₂, and missed our mark. Three of those, all by halogens or their atoms, had a stage for which no path to a stable product was found, and the other five were off by 0.8 eV on average (about 80%). These checks, and any counts of repeated searches, are from calculations in our DFT code, another code. The quickest 26 of 28 steps that were searched afresh in both codes had the same sort of outcome, though in one a search found only a part of the path. Their r²SCAN+rVV10 barriers and other energies differed by a mean 0.018 eV (under 2%), and by at most 0.05 eV but for two reaction energies (0.13 and 0.28 eV), whose searches probably found different products. The other 2 weren't compared. RPBE has no dispersion term, so can put a state that dispersion binds, as it does a large adsorbed molecule, far too high. The methods' agreement is therefore also counted without it."], "agreement": {"margin": 0.03, "all methods but RPBE": {"on_each_pair's_order": {"agree": 3, "disagree": 0}}, "all methods": {"on_each_pair's_order": {"agree": 2, "disagree": 1}}, "HSE06-D3(BJ) against r²SCAN+rVV10": {"on_each_pair's_order": {"agree": 3, "disagree": 0}, "mean_difference": 0.07, "mean_absolute_difference_as_percent_of_the_mean_size": 5.0}, "rev-vdW-DF2 against r²SCAN+rVV10": {"on_each_pair's_order": {"agree": 3, "disagree": 0}, "mean_difference": 0.0767, "mean_absolute_difference_as_percent_of_the_mean_size": 5.4}, "RPBE against r²SCAN+rVV10": {"on_each_pair's_order": {"agree": 2, "disagree": 1}, "mean_difference": 0.813, "mean_absolute_difference_as_percent_of_the_mean_size": 57.7}}}, {"quantity": "the reaction energy, in eV", "methods_and_checks": ["Plane-wave PAW DFT on slabs in VASP 6.6.1, with no zero-point terms. A learned potential proposed the structures, r²SCAN+rVV10 converged them, and any other method is a single point on those. Where 17 saddles from the same search were set against experiments, mostly for small molecules on silicon and metals, r²SCAN+rVV10's energy from the gas was off by 0.38 eV on average (70% of their mean size), and too low in 16. Against seven measured activation energies of eliminations from silanes, halodisilanes and germanes in the gas, r²SCAN+rVV10 with zero-point terms was off by 0.18 eV on average (8%), and missed our mark on the changes between like reactions (0.28 eV off, or about 100% of their mean size). On those molecules ωB97M-V (7%) and CCSD(T) (5%) met our marks. The highest step of one atom's removal didn't predict the measured activation energies of eight whole etches of Si and SiO₂, and missed our mark. Three of those, all by halogens or their atoms, had a stage for which no path to a stable product was found, and the other five were off by 0.8 eV on average (about 80%). These checks, and any counts of repeated searches, are from calculations in our DFT code, another code. The quickest 26 of 28 steps that were searched afresh in both codes had the same sort of outcome, though in one a search found only a part of the path. Their r²SCAN+rVV10 barriers and other energies differed by a mean 0.018 eV (under 2%), and by at most 0.05 eV but for two reaction energies (0.13 and 0.28 eV), whose searches probably found different products. The other 2 weren't compared. RPBE has no dispersion term, so can put a state that dispersion binds, as it does a large adsorbed molecule, far too high. The methods' agreement is therefore also counted without it."], "agreement": {"margin": 0.03, "all methods but RPBE": {"on_each_pair's_order": {"agree": 3, "disagree": 0}}, "all methods": {"on_each_pair's_order": {"agree": 1, "disagree": 1, "too_close_to_tell": 1}}, "HSE06-D3(BJ) against r²SCAN+rVV10": {"on_each_pair's_order": {"agree": 3, "disagree": 0}, "mean_difference": 0.16, "mean_absolute_difference_as_percent_of_the_mean_size": 14.9}, "rev-vdW-DF2 against r²SCAN+rVV10": {"on_each_pair's_order": {"agree": 3, "disagree": 0}, "mean_difference": 0.153, "mean_absolute_difference_as_percent_of_the_mean_size": 14.3}, "RPBE against r²SCAN+rVV10": {"on_each_pair's_order": {"agree": 1, "disagree": 1, "too_close_to_tell": 1}, "mean_difference": 0.14, "mean_absolute_difference_as_percent_of_the_mean_size": 47.8}}}]}